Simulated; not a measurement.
{"formula": "MoCr3Ga2C2", "space_group": "P3m1", "property": "Bader charges", "method": {"name": "r²SCAN, with Bader's analysis of the density", "program": "our DFT code", "known_error": "In our tests on over 100 crystals, our DFT code's and VASP's mean charges of an element differed by 0.01 e in the median, and by about 0.3 e at most, in perchlorates, where our DFT code's match a calculation with all the electrons."}, "notes": ["Sites are numbered by element in the order of the structure's list, and are given only where an element's atoms differ by 0.05 e or more.", "A Bader charge is not an oxidation state: in a salt it's usually smaller, and in an alloy it also counts how the atoms share the space.", "Our own script averages the atoms' charges, and gives any maximum of the density on a bond between two like atoms of a non-metal or metalloid to those atoms.", "Electrons between the atoms, as in an electride, count as an atom's unless the density has a maximum there.", "The remaining notes are on the crystal's structure and ground state.", "r²SCAN puts the magnetic metals Cr, Fe and Co too low in energy beside many of their compounds, so one that has been made can seem unstable, most of all where that element is among its competing phases.", "r²SCAN can give a metal moments that are too large, or that the real one lacks, and can choose the wrong order."], "caution": "The crystal's structure or ground state is in some doubt; see the notes after the results.", "structure": {"cell": {"a": 2.986, "c": 12.729}, "sites": [["Mo", "1a", 0, 0, 0], ["Cr", "1a", 0, 0, 0.3355], ["Cr", "1b", "1/3", "2/3", 0.4971], ["Cr", "1b", "1/3", "2/3", 0.8227], ["Ga", "1a", 0, 0, 0.6606], ["Ga", "1b", "1/3", "2/3", 0.1684], ["C", "1c", "2/3", "1/3", 0.4165], ["C", "1c", "2/3", "1/3", 0.9022]], "relaxed_in": "r²SCAN", "starting_structure": "a calculated one from the Open Quantum Materials Database"}, "values": {"mean_charges_e": {"Mo": 0.81, "Cr": 1.04, "Ga": -0.4, "C": -1.56}, "charges_of_unlike_sites_e": {"Cr1": 1.06, "Cr2": 1.04, "Cr3": 1.01, "Ga1": -0.45, "Ga2": -0.35, "C1": -1.61, "C2": -1.52}, "mean_basin_volumes_Å3": {"Mo": 13.8, "Cr": 9.8, "Ga": 17.5, "C": 10.0}}, "ground_state": {"method": "r²SCAN", "program": "our DFT code", "energy_above_hull_meV_per_atom": 1, "magnetic_order": "ferrimagnetic", "kind_of_order_is_decided_in_this_method": false}, "notes_on_the_results": {"notes": ["The remaining notes are on the crystal's structure and ground state.", "The magnetic order is undecided, since the lowest states are too close to rank with confidence."]}, "run_times": {"this_property": ["Our DFT code, r²SCAN single point with Bader charges (8 atoms, 1,156 k-points, spin-polarised): 32 s on 16 vCPUs (AMD EPYC)."]}}